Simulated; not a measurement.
{"film": "amorphous In–Zn oxide (In:Zn = 1:1)", "defect": "an oxygen vacancy", "series": "Oxygen vacancies in amorphous In–Zn oxide (In:Zn = 1:1), from site to site", "method": "Plane-wave PAW DFT in our DFT code, at the one k-point (¼, ¼, ¼) and at the film's own fixed lattice. r²SCAN found the structures, with the middle of a smooth cutoff at 330 eV in the searches and then at 540 eV. HSE06, DD-PBE0 and HISS are single points at those structures, at 510 eV. DD-PBE0 has 1/ε∞ = 0.248 of exact exchange, by the film's calculated ε∞, and HISS is a double range-separated hybrid. An even number of electrons was relaxed without spin, and then tested for a lower magnetic state in r²SCAN, but in the hybrids only at saddles with a narrow gap. \"HSE06, relaxed\" is no single point, but has each structure converged again in HSE06. At each charge DFT relaxed starting structures about the site, and for a full shell that stayed there a learned potential proposed more. The lowest form at the site was taken, which needn't be the lowest in the cell. Where hops were searched, it then settled, step by step, into any lower minimum that it reaches with its electrons kept, either over less than 0.2 eV or, if that minimum is no hop away, by a way no higher than its lowest hop. Values are for the settled form unless they say otherwise. A vacancy lies at that O site of the perfect film which is left over when all O are matched to those by the least movement, so it can move while trapped electrons stay on some of the same metals. An ionised one often settles at another site, and its main level then includes that move. Annealing, which wasn't done, would let an ionised one find lower sites and the glass close up further about it, and so raise its levels. A formation energy has the Fermi level at the conduction edge, counts O from ½O₂ and H from ½H₂ at rest, and has Kumagai and Oba's correction for a charge's images. A level (q/q′) is the Fermi level at which those charges tie. Levels are counted from the same method's conduction edge in the perfect cell, with its atoms at rest, so a negative one is in the gap and a positive one in the band. That edge is at Γ, from a 2×2×2 mesh. Electrons that spread over more than a quarter of the atoms are the band's, and give no value. Atoms' shares and charges, lengths and harmonic wavenumbers are r²SCAN's. A free energy adds the ideal gas and three modes for each atom that comes or goes, and no other change in the film's vibrations or edges. To see whether the glass itself had relaxed, each full shell's form was undone, with any missing O put back in the best of up to 25 holes. A form one hop away wasn't, and may include such a gain. It's the end of one of the lowest few hops, and others may end lower. In, Ga and Zn count as bonded to O within 2.65, 2.35 and 2.5 Å, and to H within 2.45, 2.2 and 2.25. A bond to O is broken or made if it passes that by 0.15 Å on both sides. Coordinates are in Å from the O, the vacant site, the H or the middle of two H.", "film's_making": "The film is modelled by 7 cubic, periodic and stoichiometric cells of 162 atoms, with no surface and no hydrogen of their own. A learned potential cooled each from a melt, at 10 K/ps from 1,900 to 700 K, at no pressure. 5 more of this film's cells were dropped for beginning to crystallise. r²SCAN relaxed the cells to zero pressure, though a cube keeps a shear stress of about 1 GPa, and aged them: it put a vacancy (neutral, and +2) or a proton at each O, or a hydride beside each metal atom, relaxed, undid that and relaxed again, and kept any form that was over 0.04 eV lower with no O–O or metal–metal bond. A wider search can still find lower ones. A sputtered or ALD film isn't made so, and its structure may differ.", "known_errors": "At 34 sites r²SCAN's search was repeated with twice the effort and another seed. Of their 60 forms, 49 kept their energy within 0.05 eV. Seven came out lower, by up to 0.4 eV (about 30% of r²SCAN's gap), and four higher, by up to 0.75. Forms in five compositions were relaxed again in cells eight times as large, in r²SCAN at the lower cutoff and with no new search. Some bare vacancies then gave their electrons to the band, and fell by 0.4 to 1.5 eV (30% of r²SCAN's gap or more), so the small cell can hold forms that a film wouldn't. They were all three neutral ones whose filled level lay within 0.3 eV of the conduction edge, three of 13 from there to 0.7, and seven of nine at +1 within 0.6, but none of 13 deeper forms. With electrons kept at the defect, 39 levels moved by 0.05 eV (root mean square; 4% of that gap), and 81 formation energies by 0.06, but 20 others, in which more than five atoms move over 0.5 Å, by 0.18 (15%). At the same structures, 16 r²SCAN levels differed in VASP by 0.04 eV, and 40 formation energies by 0.07 (root mean squares; 3 and 5% of the gap). From each method's conduction edge, 29 levels lay on average 0.57 eV higher in r²SCAN than in the RPA with G₀W₀'s edge, and 0.40 higher in HSE06 (19 and 14% of G₀W₀'s gap). DD-PBE0's and HISS's differed from the RPA's by 2 and 5% of it (root mean squares), though their gaps are 17% wider. Where the ionised vacancy barely stays at its site, how far it settles depends on the search. ", "lab_check": "We found no measured thermodynamic level or formation energy of this defect in an amorphous film, so those and their trends with composition are unchecked. In crystalline ZnO, each method makes the vacancy deep, with no stable +1 charge, as is observed. Its filled level's depth there was 32% (1.0 eV) less than its absorption peak's energy in HSE06, which misses our bar of 0.8 eV, and 9 to 11% less in DD-PBE0 and HISS. With no bar set, 53 neutral vacancies' filled levels in amorphous InGaZnO₄ were compared with the mean optical depths of states in two sorts of transistor, which were put down to vacancies only by comparison with DFT. On average HSE06's were 17 and 31% too shallow, DD-PBE0's 36 and 13% too deep, and HISS's within 15%. HSE06's gap of amorphous InGaZnO₄ is 21% under measured ones, and DD-PBE0's and HISS's are 8 to 9% over.", "cell": {"atoms": "In36 Zn36 O90", "side_Å": 12.79, "film's_density_g/cm³": 6.32}, "site": "cell 5, site 148 (In4), an O that was chosen at random, apart from its cell's others", "that_O_in_the_perfect_film": {"its_metals_(and_how_many_O_each_has)": "In at 2.09 Å (5 O), In at 2.12 Å (5 O), In at 2.24 Å (6 O), In at 2.29 Å (6 O)", "Bader_charge_e": -1.29, "electron's_potential_energy_over_the_mean_at_O_eV": -0.14, "atoms_within_3.5_Å_xyz": "O 0.00 0.00 0.00; In -0.69 0.15 -1.97; In 0.08 -1.75 1.19; In 1.63 1.53 -0.11; In -0.99 1.23 1.66; O -0.65 2.71 0.24; O 1.29 1.55 1.98; O 1.09 1.63 -2.13; O -0.34 -0.54 2.84; O -2.86 0.33 0.85; O -2.19 -1.36 -1.73; O 1.84 -1.10 -2.30; O 1.93 -2.47 0.60; O -1.43 -2.91 0.41; Zn -2.87 -1.55 0.18; O 3.32 0.29 0.17"}, "cell's_gap_eV": {"r²SCAN": 0.99, "HSE06": 2.07, "DD-PBE0": 2.74, "HISS": 2.95, "HSE06, relaxed": 2.12}, "calculated_static_permittivity_in_the_correction": 14.6, "charges": [{"charge": "+2", "starting_structures": "29, of which 5 went to another place or bonding", "film's_change": {"furthest_move": "O by 1.27 Å", "move_over_0.5_Å": "13 O, 5 In and 3 Zn", "bonds_broken": "8 In–O and 4 Zn–O", "bonds_made": "7 In–O and 5 Zn–O"}, "atoms_within_3.5_Å_xyz": "In -0.48 -0.01 -2.23; O 1.06 1.61 1.55; O 1.11 -1.34 -1.79; In -1.14 1.56 1.62; O 0.87 1.70 -1.92; In 2.06 1.75 -0.27; O -0.49 -0.30 2.66; In -0.18 -2.12 1.77; O -2.81 0.46 0.80; O -2.07 -1.32 -1.70; O 1.64 -2.50 0.76; Zn -2.83 -1.38 0.09; O -1.12 3.08 0.19; O 3.29 0.17 0.18; O -1.53 -3.02 0.52; Zn 1.38 0.44 3.12; O -2.08 1.48 -2.32", "formation_energy_eV": {"r²SCAN": 2.7, "HSE06": 2.84, "DD-PBE0": 3.45, "HISS": 4.03, "HSE06, relaxed": 2.91}, "of_which_the_images'_correction_in_r²SCAN_eV": 0.41, "a_lower_form_one_hop_away": {"hop": "the vacancy moves", "barrier_in_r²SCAN_eV": 0.61, "formation_energy_eV": {"r²SCAN": 2.54, "HSE06": 2.67, "DD-PBE0": 3.27, "HISS": 3.71, "HSE06, relaxed": 2.74}}}, {"charge": "+1", "starting_structures": "2, of which 1 gave electrons to the conduction band", "trapped_electrons": {"of_the_highest_filled_level": "In with 4 O has 15% (and gains 0.29 e), In with 4 O has 9% (and gains 0.21 e)", "closest_of_those_metals": "In–In at 3.93 Å, against 3.76 in the perfect film"}, "film's_change": {"furthest_move": "In by 0.20 Å"}, "trapped_electrons'_Kohn–Sham_level_eV": {"r²SCAN": -0.22, "HSE06": -0.61, "DD-PBE0": -1.22, "HISS": -1.01, "HSE06, relaxed": -0.72}, "formation_energy_eV": {"r²SCAN": 3.85, "HSE06": 3.89, "DD-PBE0": 4.21, "HISS": 4.82, "HSE06, relaxed": 3.93}, "of_which_the_images'_correction_in_r²SCAN_eV": 0.12}, {"charge": "0", "starting_structures": "35", "trapped_electrons": {"of_the_highest_filled_level": "In with 3 O has 17% (and gains 0.71 e), In with 4 O has 10% (and gains 0.41 e)", "closest_of_those_metals": "In–In at 2.92 Å, against 3.76 in the perfect film"}, "film's_change": {"furthest_move": "In by 0.81 Å", "move_over_0.5_Å": "1 In", "bonds_broken": "1 In–O", "bonds_made": "1 Zn–O"}, "atoms_within_3.5_Å_xyz": "In 0.15 -1.30 0.52; In -0.65 0.13 -1.90; In -1.00 1.32 1.73; In 1.76 1.71 -0.14; O -0.25 -0.59 2.55; O -0.56 2.60 0.17; O 1.29 1.55 1.92; O 1.13 1.61 -2.11; O -2.81 0.34 0.87; O -1.30 -2.81 0.42; O 1.87 -2.44 0.61; O -2.24 -1.38 -1.71; O 1.96 -1.13 -2.32; Zn -2.85 -1.58 0.23; O 3.30 0.29 0.18", "trapped_electrons'_Kohn–Sham_level_eV": {"r²SCAN": -0.79, "HSE06": -1.44, "DD-PBE0": -2.09, "HISS": -2.05, "HSE06, relaxed": -1.52}, "formation_energy_eV": {"r²SCAN": 3.56, "HSE06": 3.26, "DD-PBE0": 3.27, "HISS": 3.72, "HSE06, relaxed": 3.27}}], "level_(+2/0)_from_the_conduction_edge_eV": {"r²SCAN": 0.43, "HSE06": 0.21, "DD-PBE0": -0.09, "HISS": -0.15, "HSE06, relaxed": 0.18}, "that_level_with_the_lower_forms_one_hop_away_eV": {"r²SCAN": 0.51, "HSE06": 0.29, "DD-PBE0": 0.0, "HISS": 0.01, "HSE06, relaxed": 0.26}, "stable_charge_at_the_conduction_edge,_before_any_hop": {"r²SCAN": "+2", "HSE06": "+2", "DD-PBE0": "0", "HISS": "0", "HSE06, relaxed": "+2"}, "those_methods_agree_on_it": false, "levels_with_every_charge_at_the_chosen_site_eV": {"(+2/+1)": {"r²SCAN": 1.15, "HSE06": 1.05, "DD-PBE0": 0.77, "HISS": 0.79, "HSE06, relaxed": 1.02}, "(+1/0)": {"r²SCAN": -0.29, "HSE06": -0.63, "DD-PBE0": -0.94, "HISS": -1.1, "HSE06, relaxed": -0.66}}, "correlation_energy_U_there,_the_second_electron's_level_less_the_first's_eV": {"r²SCAN": -1.44, "HSE06": -1.69, "DD-PBE0": -1.71, "HISS": -1.89, "HSE06, relaxed": -1.69}, "repeats": [{"method": "Exact exchange with RPA correlation in our DFT code, on r²SCAN's orbitals, with a screening cutoff of 200 eV and at the same k-point and structures. The program warns of so coarse a mesh, but in one InGaZnO₄ cell a 2×2×2 one moved a level and two barriers by under 0.01 eV (about 1% of a barrier). The gap and the edge are G₀W₀'s, on r²SCAN, with a 2×2×2 mesh and a screening cutoff of 100 eV, and the images' correction is r²SCAN's.", "cell's_gap_eV": 2.38, "level_(+2/0)_from_the_conduction_edge_eV": -0.08}], "notes": ["At charge +2, the film doesn't go back once the defect is undone, but in r²SCAN stays 0.38 eV over where it began.", "At charge +1, in r²SCAN, the highest filled level lies over the conduction edge or within 0.6 eV of it, so in a larger cell the band may take its electrons.", "In HISS, the other charge is the stable one after that hop."], "note_on_the_runs": "A run of rough relaxations has up to four, with the time of all and the steps of the longest.", "run_times": ["rough r²SCAN relaxations of a search, in our DFT code, 35 runs (161 to 162 atoms): 44 to 728 s each on 8 vCPUs (AMD EPYC, Intel Xeon).", "relaxations with a learned potential, and not DFT, 2 runs (161 atoms): 6 to 8 s each on one shared H100.", "r²SCAN relaxation and single point, in our DFT code, 4 runs (161 to 162 atoms): 148 to 231 s each on 8 vCPUs (AMD EPYC, Intel Xeon).", "single points in HSE06, DD-PBE0, HISS, with the search for lower states, in our DFT code, 4 runs (161 to 162 atoms): 35 to 125 s each on one H200.", "HSE06 relaxation and single point, in our DFT code, 4 runs (161 to 162 atoms): 20 to 64 s each on one H200.", "the molecule O₂ in each method, in our DFT code (2 atoms): 44 s on one H200.", "r²SCAN force constants by finite differences, in our DFT code (162 atoms): 140 s on 8 vCPUs (AMD EPYC).", "single point with r²SCAN, then GW, in our DFT code (162 atoms): 42 s on one H200.", "single point with r²SCAN, then the RPA, in our DFT code, 2 runs (161 atoms): 82 to 92 s each on one H200.", "r²SCAN relaxation and single point, in our DFT code (162 atoms): 14 s on one H200.", "single points in r²SCAN, HSE06, DD-PBE0, HISS, with the search for lower states, in our DFT code (162 atoms): 119 s on one H200.", "single points in HSE06, with the search for lower states, in our DFT code (162 atoms): 34 s on one H200."]}